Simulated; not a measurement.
{"formula": "Ag4Cl3F2", "space_group": "C2/c", "property": "orbital make-up of the electronic states", "method": {"name": "r²SCAN, with Löwdin's projections of the states", "program": "our DFT code", "known_error": "In our tests on 61 crystals, our DFT code and VASP agreed within 0.05 eV on a centre and 1 point on a share nine times in ten, but another choice of orbitals often changes a share by 10 to 60% of itself, and typically moves a centre by 0.1 eV, or by 0.3 for an early metal's d and 0.7 for a metal's p."}, "notes": ["Our DFT code projects the states on free atoms' orbitals, made orthogonal by Löwdin's method, and our own script averages over energy, so counts and shares are approximate.", "A shell's centre is the mean energy of the middle 80% of its filled states, over all its element's atoms, and its marks are the means around their 10% and 90% points. Its count includes its share of the bonds, so a formally empty shell has one too.", "What a shell has below the lowest energy that is counted, as in the 2s bands of N, O and F, is left out, so its count can be short.", "Energies are from the Fermi level, and states are counted down to −12 eV. A shell may have gaps between its marks, so its centre is a mean and needn't be a level. Weight in a distant band can pull a mark far out, and the centre too.", "Densities of states are of both spins, and are converged to about 5%, except beside narrow peaks and in dips. Those at the Fermi level are averaged over about 0.1 eV, so beside a steep edge they take in its tail.", "The rest of the states lies in shells that aren't named, such as most elements' outer s, or in no orbital, as between the atoms. Most metals' empty p shells aren't projected on, so their neighbours' counts and shares take in part of that weight."], "caution": "The crystal's structure or ground state is in some doubt; see the notes after the results.", "structure": {"cell": {"a": 13.141, "b": 7.506, "c": 7.748, "beta": 103.45}, "sites": [["Ag", "8f", 0.1027, 0.169, 0.366], ["Ag", "8f", 0.1867, 0.4496, 0.8664], ["Cl", "4e", 0, 0.4637, 0.25], ["Cl", "8f", 0.1227, 0.1311, 0.0211], ["F", "8f", 0.1963, 0.3659, 0.5986]], "relaxed_in": "r²SCAN", "starting_structure": "a calculated one from the Alexandria database"}, "values": {"filled_shells": {"Ag 4d": {"electrons_per_atom": 9.8, "centre_eV": -2.35, "lower_mark_eV": -4.3, "upper_mark_eV": -1.0}, "Cl 3p": {"electrons_per_atom": 5.5, "centre_eV": -3.04, "lower_mark_eV": -4.9, "upper_mark_eV": -0.8}, "F 2p": {"electrons_per_atom": 5.7, "centre_eV": -3.82, "lower_mark_eV": -5.3, "upper_mark_eV": -1.3}}, "states_at_the_fermi_level_per_eV_per_atom": 0.25, "mean_states_per_eV_per_atom_in_ranges_from_the_fermi_level": {"−1.5 to 0 eV": 1.02, "−0.3 to 0 eV": 0.4, "0 to 0.3 eV": 0.28, "0 to 1.5 eV": 0.074}, "shares_at_the_fermi_level_percent": {"Ag 4d": 51, "Cl 3p": 31, "F 2p": 15, "the rest": 3}, "states_at_the_fermi_level_per_eV_per_atom_of_its_element": {"Ag 4d": 0.29, "Cl 3p": 0.24, "F 2p": 0.17}}, "ground_state": {"method": "r²SCAN", "program": "our DFT code", "energy_above_hull_meV_per_atom": 36, "magnetic_order": "none"}, "notes_on_the_results": {"notes": ["Within 1.5 eV of the Fermi level the density of states, per eV and atom and averaged over about 0.1 eV, is highest (1.73) at the lower end of that range. Within 1.5 eV of the Fermi level it is lowest (0.000) at +1.15 eV.", "The remaining notes are on the crystal's structure and ground state.", "By the formula's charges, there are holes on its Ag or its anions, which r²SCAN may spread too far. So the real crystal may have moments or a gap, as most other salts with such holes do in our calculations."]}, "run_times": {"this_property": ["Our DFT code, r²SCAN single point with density of states (18 atoms, 180 k-points, 1,089-point k-mesh for the density of states): 2.8 min on 16 vCPUs (Intel Xeon)."]}}